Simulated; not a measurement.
{"formula": "NaTl3In2Cl6", "space_group": "C2/m", "property": "effective masses", "method": {"name": "r²SCAN+rVV10 without spin–orbit coupling or phonons, as the bare bands' conductivity masses, averaged over each edge's carriers at 300 K", "program": "The DFT code and BoltzTraP2 26.3.1", "known_error": "In our tests against HSE06 with spin–orbit coupling, r²SCAN's mean masses were 8% off for the electrons of 12 semiconductors and 13% off for the holes of nine, which were mostly too light."}, "notes": ["A carrier's mass is the harmonic mean over directions.", "The distance to the next band is the least at one k-point, among the states within 0.1 eV of the edge.", "Spin–orbit coupling on its heavy atoms can change the masses markedly.", "Coordinates of k are in the reciprocal axes of the conventional cell.", "The remaining notes are on the crystal's structure and ground state.", "Without spin–orbit coupling, the gap in r²SCAN+rVV10 of a halide of Tl or Pb is typically about 10% too narrow.", "With spin–orbit coupling a gap in r²SCAN+rVV10 is usually too narrow, so it needn't be nearer the real one than the gap without."], "caution": "Some of these results are doubtful; see the notes after them.", "values": {"electron_mass_mₑ": 0.44, "electron_masses_by_direction_mₑ": {"at 17° from [10−1]": 0.31, "along b": 0.46, "at 14° from [101]": 0.72}, "electron_density_of_states_mass_mₑ": 0.61, "effective_density_of_conduction_states_at_300_K_per_cm3": 1.2e+19, "conduction_bottom_at": "Γ", "distance_to_the_next_conduction_band_eV": 0.66, "hole_mass_mₑ": 1.1, "hole_masses_by_direction_mₑ": {"at 6° from [10−1]": 0.65, "along b": 1.1, "at 9° from [101]": 2.9}, "hole_density_of_states_mass_mₑ": 2.7, "effective_density_of_valence_states_at_300_K_per_cm3": 1.1e+20, "valence_top_at": "near k = (0.19, 0.04, 0.27)", "distance_to_the_next_valence_band_eV": 0.4}, "structure": {"cell": {"a": 7.928, "b": 12, "c": 7.546, "beta": 105.09}, "sites": [["Na", "2a", 0, 0, 0], ["Tl", "2d", 0, 0.5, 0.5], ["Tl", "4h", 0, 0.1887, 0.5], ["In", "4g", 0, 0.3488, 0], ["Cl", "4i", 0.2001, 0, 0.7134], ["Cl", "8j", 0.2107, 0.1598, 0.2061]], "relaxed_in": "r²SCAN+rVV10", "starting_structure": "a calculated one from the Alexandria database"}, "ground_state": {"method": "r²SCAN+rVV10", "program": "dft", "energy_above_hull_meV_per_atom": 66, "magnetic_order": "none"}, "notes_on_the_results": {"notes": ["HSE06 puts the valence top at zone-boundary point k = (0.5, 0.5, −0.5), so the holes' masses may differ from these.", "With spin–orbit coupling the conduction bottom is at the zone-boundary point k = (0.5, 0.5, −0.5), so the electrons' masses may differ from these."]}, "run_times": {"this_property": ["r²SCAN+rVV10 single point with band energies, 6 runs (12 atoms, 24 k-points): from 11 s (bands at 55 k-points) to 59 s (bands at 320 k-points) on 16 vCPUs (Intel Xeon), summing to 2.7 min.", "r²SCAN+rVV10 single point with band energies (12 atoms, 24 k-points, bands at 1 k-point): 7 s on 4 vCPUs (AMD EPYC).", "BoltzTraP2, band interpolation and Boltzmann transport (12 atoms, 4 bands, 790 irreducible k-points): 24 s on 4 vCPUs (Intel Xeon).", "Together these used 45 vCPU-minutes."]}}